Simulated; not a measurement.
{"formula": "BaTeS3", "space_group": "Pnma", "property": "point defect", "of": {"defect": "S vacancy", "site": ["S", "8d", 0.1232, 0.514, 0.8416]}, "method": {"name": "DD-RSH-CAM supercell at one k-point, with the atoms held where r²SCAN+rVV10 left them after a search in PBEsol, and corrected for its size", "program": "VASP 6.6.1, with our DFT code for the band gap and the permittivities, and pydefect 0.10.1 for the correction", "known_error": "Seven anion vacancies' levels were 0.2 eV from measured ones on average."}, "notes": ["The remaining notes are on the crystal's structure and ground state.", "The gap in r²SCAN+rVV10 is typically 20 to 30% too narrow, by our tests."], "caution": "Some of these results are doubtful; see the notes after them.", "values": {"host_band_gap_eV": 3.13, "stable_charges": [2, 0], "further_charges_may_be_stable": true, "transition_levels": [{"charges": "+2/0", "above_valence_band_eV": 1.16, "below_conduction_band_eV": 1.97}]}, "structure": {"cell": {"a": 7.435, "b": 6.912, "c": 10.981}, "sites": [["Ba", "4c", 0.245, 0.25, 0.0869], ["Te", "4c", 0.4767, 0.25, 0.7552], ["S", "4c", 0.1309, 0.25, 0.5556], ["S", "8d", 0.1232, 0.514, 0.8416]], "relaxed_in": "r²SCAN+rVV10", "starting_structure": "a calculated one from the Materials Project"}, "ground_state": {"method": "r²SCAN+rVV10", "program": "our DFT code", "energy_above_hull_meV_per_atom": 0, "magnetic_order": "none"}, "notes_on_the_results": {"notes": ["Charges from +2 to 0 were calculated, in a supercell of 60 atoms whose images lie 10.2 Å apart. There, at one mean-value k-point, away from Γ, VASP relaxed six defect structures with PBEsol, and then, with r²SCAN+rVV10, the best at each charge that the defect held. A relaxation stops, often at its first step in the second functional, once it is predicted to gain under 4 meV more in the first or 8 meV in the second, and that gain is counted. One that runs out of steps may have up to 50 meV left. The size correction (after Kumagai and Oba) uses a static permittivity of 11.0 to 17.4 by axis. Of two sites it is on the one that is lowest at a charge of +2, by 0.08 eV in PBEsol. Its other charges were started only there, and on another site its levels may differ.", "VASP then ran DD-RSH-CAM on three of the defect's structures and on the perfect cell, with the atoms held. Those are the states that were stable in r²SCAN or might become so, and the hybrid hasn't tested any other charge. The valence-band top is the perfect cell's highest level, moved by r²SCAN's step from its k-point to the true top, and the gap of 3.1 eV is DD-RSH-CAM's by our DFT code. These values leave out spin–orbit coupling, which narrows the ground state's gap by 0.03 eV. DD-RSH-CAM's share of exact exchange falls from 100% at short range to 17% at long range, which is the inverse of the crystal's electronic permittivity, and is half way between at 0.4 Å.", "As the Fermi level rises through the gap, the defect's charge seems to go from +2 to 0. (+2/0) lies 1.16 eV above the valence-band top and 1.97 eV below the conduction-band bottom. It takes more than one electron at once, but there the charge +1 lies 0.04 eV higher, so near that a negative U isn't shown. No negative state was found to be stable in the gap.", "Counting from the valence-band top, the study from r²SCAN+rVV10's energies, in HSE06's gap of 2.7 eV, has (+2/+1) at 0.79 eV; (+1/0) at 0.85 eV. That puts (+2/+1) 1.89 eV and (+1/0) 1.83 eV below HSE06's conduction-band bottom.", "At a charge of +2, its nearest Te (at first 2.38 Å away) moves about 0.15 Å outwards. At a charge of 0, its nearest Te (at first 2.38 Å away) moves about 0.3 Å inwards.", "No run was made at a negative charge, since the search stops where PBEsol shows no level of the defect's own for more electrons, so such a state isn't ruled out.", "The study in r²SCAN has these doubts, which the hybrid hasn't tested. A separate search, for the crystal's doping limits, found this defect lower, with a formation energy at the valence-band top of 4.90 eV at a charge of −2, though perhaps on another site. So a stable charge or a level may be missing or wrong here."]}, "run_times": {"this_property": ["Our DFT code, r²SCAN DFPT permittivity and Born charges with their ground state (20 atoms, 36 k-points, 75-point k-mesh for the density and further k-points of its own for the field's response): 75 s on 16 vCPUs (AMD EPYC).", "Our DFT code, RPA@r²SCAN dielectric matrix at one q-point with its ground state (20 atoms, 2 k-points, 2,354 empty bands, 100 eV screening cutoff): 2.4 min on 16 vCPUs (AMD EPYC).", "Our DFT code, DD-RSH-CAM single point (20 atoms, 24 k-points): 1.7 min on 32 vCPUs (AMD EPYC).", "Our DFT code, DD-RSH-CAM's screened stand-in single point with band energies (20 atoms, 24 k-points, bands at 3 k-points): 3.0 min on 32 vCPUs (AMD EPYC).", "Our DFT code, r²SCAN single point, 2 runs (20 atoms): 11 s (24 k-points) and 19 s (72 k-points) on 4 vCPUs (AMD EPYC).", "Our DFT code, r²SCAN single point with band energies, 2 runs (20 atoms, 24 k-points): 7 s (bands at 16 k-points) and 10 s (bands at 44 k-points) on 16 vCPUs (AMD EPYC).", "Our DFT code, r²SCAN single point with band energies (20 atoms, 24 k-points, bands at 14 k-points): 16 s on 4 vCPUs (AMD EPYC).", "Our DFT code, HSE06 single point with band energies (20 atoms, 24 k-points, bands at 3 k-points): 2.4 min on 32 vCPUs (AMD EPYC).", "Our DFT code, r²SCAN single point with band energies (20 atoms, 54 k-points, bands at 4 k-points): 27 s on 4 vCPUs (AMD EPYC).", "Our DFT code, r²SCAN DFPT Γ-point phonons, permittivity and Born charges with their ground state (20 atoms, 36 k-points, 75-point k-mesh for the density and further k-points of its own for the field's response): 2.1 min on 16 vCPUs (AMD EPYC).", "Our DFT code, r²SCAN DFPT Γ-point phonons with their ground state (20 atoms, 96 k-points): 2.2 min on 16 vCPUs (AMD EPYC).", "pydefect, finite-size charge corrections, 9 runs: 2 to 4 s each on 4 vCPUs, summing to 25 s.", "Its runs, timed or not, include those on the perfect crystal, and the semilocal search for the defect's structures."]}}